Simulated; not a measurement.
{"formula": "HgZnNi2F8", "space_group": "Cmmm", "property": "relaxed structure and formation energy", "method": {"name": "r²SCAN+U (U = 2.4 eV on Ni)", "program": "dft", "known_error": "On oxides and halides with a U in our tests, it missed measured formation enthalpies by 0.03 eV per atom and volumes by 1% on average. Its competing phases and elements may have used any of our builds. Put on one zero, their energies agreed within 0.13 meV per atom in nine of ten, but about one magnetic run in fifty ended in another state."}, "notes": ["A learned potential took the relaxation's first steps, and DFT finished it. No distortion of lower symmetry was looked for, except any that an order of spins or orbitals brings, so the crystal may be unstable against one.", "The values with spin–orbit coupling rest on a further run, with no atom moved and the spins started along c. All the others leave it out.", "The hull is built from a list of measured and predicted phases of these elements, in the same method. Most of those were relaxed by a learned potential and then loosely by DFT, which in a few left the potential's cell as it was.", "The energies of the metals with a U, and of O₂, F₂ and Cl₂, each have a shift that is fitted to measured formation enthalpies.", "In our tests on fluorides of Cr and Co, the method favoured the metal's higher valence by about 0.2 eV per metal atom, which bears on the energy above the hull.", "A label such as F1 counts that element's sites, in the structure's order.", "Our list of phases has no other structure of this formula, so none was compared.", "Its gap is called direct or indirect in the zone of the magnetic cell, which is twice as large as the crystal's primitive cell and folds its bands.", "In our tests on five chlorides and bromides, the gap in r²SCAN with a U was up to 1.5 eV too narrow. We have tested no fluoride, whose gap may be several eV too narrow.", "r²SCAN+U can choose the wrong magnetic order, or give one to a crystal that really has none."], "values": {"formation_energy_eV_per_atom": -2.169, "energy_above_hull_meV_per_atom": 44, "band_gap_eV": 2.98, "gap_is_direct": true, "least_direct_gap_eV": 2.98, "density_g_per_cm3": 5.91, "volume_Å3_per_atom": 12.54, "magnetic_order": "antiferromagnetic", "kind_of_order_is_decided_in_this_method": true, "net_moment_μB_per_formula_unit": 0.0, "formation_energy_with_spin_orbit_eV_per_atom": -2.163, "band_gap_with_spin_orbit_eV": 2.9, "dimensions_of_bonding": 3, "is_polar": false, "nearest_neighbours_Å": {"Ni–F": 1.98, "Zn–F": 2.01, "Hg–F": 2.24}, "neighbours": {"Hg": "6 F (2 at 2.24 and 4 at 2.28 Å) [HgF₆ octahedron, angles 76 to 104°]", "Zn": "6 F (4 at 2.01 and 2 at 2.10 Å) [ZnF₆ octahedron]", "Ni": "6 F (2 at 1.98, 2 at 2.04 and 2 at 2.07 Å) [NiF₆ octahedron, angles 71 to 104°]", "F1": "2 Ni at 2.07 Å and 1 Hg at 2.24 Å", "F2": "2 Ni at 2.04 Å and 1 Zn at 2.10 Å", "F3": "1 Ni at 1.98 Å, 1 Zn at 2.01 Å (Ni–F–Zn 138°) and 1 Hg at 2.28 Å"}, "shortest_distances_of_other_pairs_Å": {"Ni–Ni": 3.09, "Hg–Zn": 3.23, "Zn–Ni": 3.73, "Hg–Ni": 3.79}, "lowest_mixture_of_other_formulas": [{"formula": "NiF2", "space_group": "P4_2/mnm", "share_of_atoms": 0.5, "formation_energy_eV_per_atom": -2.309, "structure_is_from": "the Materials Project"}, {"formula": "HgF2", "space_group": "Fm-3m", "share_of_atoms": 0.25, "formation_energy_eV_per_atom": -1.628, "structure_is_from": "the Materials Project"}, {"formula": "ZnF2", "space_group": "P4_2/mnm", "share_of_atoms": 0.25, "formation_energy_eV_per_atom": -2.605, "structure_is_from": "the Materials Project"}], "energy_above_that_mixture_meV_per_atom": 44}, "structure": {"cell": {"a": 6.785, "b": 6.874, "c": 6.454}, "sites": [["Hg", "2a", 0, 0, 0], ["Zn", "2d", 0, 0, 0.5], ["Ni", "4l", 0, 0.5, 0.261], ["F", "4i", 0, 0.3261, 0], ["F", "4j", 0, 0.3052, 0.5], ["F", "8o", 0.208, 0, 0.2783]], "relaxed_in": "r²SCAN+U (U = 2.4 eV on Ni)", "before_relaxation": {"source": "a calculated one from the Alexandria database", "space_group": "Cmmm", "cell": {"a": 6.884, "b": 6.972, "c": 6.544}, "sites": [["Hg", "2a", 0, 0, 0], ["Zn", "2d", 0, 0, 0.5], ["Ni", "4l", 0, 0.5, 0.2607], ["F", "4i", 0, 0.3269, 0], ["F", "4j", 0, 0.3069, 0.5], ["F", "8o", 0.2085, 0, 0.2774]]}}, "notes_on_the_results": {"notes": ["Through its 6 F, Hg shares edges with 2 Zn, and corners with 8 Ni. Through its 6 F, Zn shares edges with 2 Hg, and corners with 8 Ni. Through its 6 F, Ni shares edges with 2 Ni, and corners with 4 Hg and 4 Zn.", "The formation energy is relative to solid Hg, hcp Zn, Ni's fitted energy and F₂'s fitted energy.", "Occupations of the d shells' natural orbitals, out of 1 for each spin, with U = 2.4 eV on Ni: Ni, majority 1.00 × 5 and minority 1.00 × 3, 0.10, 0.09."]}, "run_times": {"relaxation_and_ground_state": ["The learned potential PET-OMat, first guess at the structure, which DFT may not use (12 atoms): 6 s on 4 vCPUs (AMD EPYC).", "r²SCAN+U single point, 18 runs: from 6 s (12 atoms, 36 k-points, light settings) to 29 s (12 atoms, 256 k-points, spin-polarised) on 4 vCPUs (Intel Xeon), summing to 4.0 min.", "r²SCAN+U single point, 2 runs (24 atoms, 128 k-points, spin-polarised): 15 to 16 s each on 16 vCPUs (Intel Xeon).", "r²SCAN+U relaxation (12 atoms, 72 k-points, spin-polarised, 6 steps): 10 s on 16 vCPUs (Intel Xeon).", "r²SCAN+U single point with band energies, 3 runs (24 atoms, spin-polarised): from 8 s (24 k-points, bands at 10 k-points) to 36 s (128 k-points, bands at 93 k-points) on 16 vCPUs (Intel Xeon), summing to 62 s.", "r²SCAN+U+SOC single point with band energies (24 atoms, 24 k-points, bands at 10 k-points): 20 s on 16 vCPUs (AMD EPYC).", "Together these used 49 vCPU-minutes."]}}